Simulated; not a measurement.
{"formula": "Sr4CaAg", "space_group": "C2/c", "property": "Bader charges", "method": {"name": "r²SCAN, with Bader's analysis of the density", "program": "our DFT code", "known_error": "In our tests on over 100 crystals, our DFT code's and VASP's mean charges of an element differed by 0.01 e in the median, and by about 0.3 e at most, in perchlorates, where our DFT code's match a calculation with all the electrons."}, "notes": ["Sites are numbered by element in the order of the structure's list, and are given only where an element's atoms differ by 0.05 e or more.", "A Bader charge is not an oxidation state: in a salt it's usually smaller, and in an alloy it also counts how the atoms share the space.", "Our own script averages the atoms' charges, and gives any maximum of the density on a bond between two like atoms of a non-metal or metalloid to those atoms.", "Electrons between the atoms, as in an electride, count as an atom's unless the density has a maximum there."], "values": {"mean_charges_e": {"Sr": 0.82, "Ca": -1.4, "Ag": -1.87}, "charges_of_unlike_sites_e": {"Sr1": 0.7, "Sr2": 0.93}, "mean_basin_volumes_Å3": {"Sr": 36.4, "Ca": 80.1, "Ag": 51.1}}, "structure": {"cell": {"a": 10.763, "b": 15.082, "c": 7.192, "beta": 108.58}, "sites": [["Sr", "8f", 0.1077, 0.166, 0.0536], ["Sr", "8f", 0.2269, 0.4067, 0.3718], ["Ca", "4e", 0, 0.6125, 0.25], ["Ag", "4e", 0, 1.0002, 0.25]], "relaxed_in": "r²SCAN", "starting_structure": "a calculated one from the Alexandria database"}, "ground_state": {"method": "r²SCAN", "program": "our DFT code", "energy_above_hull_meV_per_atom": 69, "magnetic_order": "none"}, "run_times": {"this_property": ["Our DFT code, r²SCAN single point with Bader charges (12 atoms, 200 k-points): 14 s on 16 vCPUs (AMD EPYC)."]}}